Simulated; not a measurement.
{"formula": "MgV8O20", "space_group": "Pm", "property": "plasma frequency and Fermi velocity", "method": {"name": "r²SCAN+U+rVV10 (U = 1 eV on V)", "program": "The DFT code and BoltzTraP2 26.3.1", "known_error": "In our tests on 28 metals, its plasma frequencies missed the measured ones by 13% in the median and were mostly too high, most of all in the magnets Fe and FeSn, at 1.7 and 2.6 times the measured."}, "notes": ["BoltzTraP2 interpolated the bands from 430 irreducible k-points. The sums over the Fermi surface are at 300 K, without spin–orbit coupling. The plasma frequency is Drude's, unscreened. All electrons are taken to have one mean free path λ, which isn't calculated. Correlations that make electrons heavier are left out.", "These figures depend on the U, and this method can leave a real Mott insulator metallic.", "These are the figures of the magnetic order that is given, and can change much with that order.", "The remaining notes are on the crystal's structure and ground state.", "r²SCAN+U+rVV10 can choose the wrong magnetic order, or give one to a crystal that really has none.", "A U can give moments to a compound with one d electron that really has none, as it does the metal SrVO₃, and VO₂, whose ions really pair."], "caution": "Some of these results are doubtful; see the notes after them.", "structure": {"cell": {"a": 9.855, "b": 3.591, "c": 9.905, "beta": 88.71}, "sites": [["Mg", "1a", 0.0323, 0, 0.0374], ["V", "1a", 0.1274, 0, 0.7146], ["V", "1a", 0.3275, 0, 0.1156], ["V", "1a", 0.6292, 0, 0.1921], ["V", "1a", 0.8111, 0, 0.8066], ["V", "1b", 0.1837, 0.5, 0.3267], ["V", "1b", 0.3756, 0.5, 0.6906], ["V", "1b", 0.684, 0.5, 0.5959], ["V", "1b", 0.8717, 0.5, 0.2498], ["O", "1a", -0.0046, 0, 0.844], ["O", "1a", 0.0406, 0, 0.5839], ["O", "1a", 0.1832, 0, 0.256], ["O", "1a", 0.2322, 0, -0.0176], ["O", "1a", 0.3243, 0, 0.67], ["O", "1a", 0.497, 0, 0.0658], ["O", "1a", 0.5349, 0, 0.323], ["O", "1a", 0.6842, 0, 0.656], ["O", "1a", 0.751, 0, 0.9575], ["O", "1a", 0.8223, 0, 0.2532], ["O", "1b", 0.0123, 0.5, 0.3666], ["O", "1b", 0.1796, 0.5, 0.7439], ["O", "1b", 0.262, 0.5, 0.4645], ["O", "1b", 0.3234, 0.5, 0.1759], ["O", "1b", 0.4579, 0.5, 0.8247], ["O", "1b", 0.5106, 0.5, 0.5643], ["O", "1b", 0.6831, 0.5, 0.1734], ["O", "1b", 0.7598, 0.5, 0.4514], ["O", "1b", 0.8141, 0.5, 0.7432], ["O", "1b", 0.978, 0.5, 0.1057]], "relaxed_in": "r²SCAN+U+rVV10 (U = 1 eV on V)", "starting_structure": "a calculated one from the Materials Project"}, "values": {"plasma_frequency_eV": 0.56, "rms_fermi_velocity_1e5_m_per_s": 1.05, "resistivity_times_mean_free_path_1e-16_ohm_m2": 179, "lowest_plasma_frequency_eV": 0.01, "highest_plasma_frequency_eV": 0.97, "resistivity_times_mean_free_path_along_best_axis_1e-16_ohm_m2": 60.7, "resistivity_times_mean_free_path_along_worst_axis_1e-16_ohm_m2": null, "spin_polarisation_of_current_percent": 99}, "ground_state": {"method": "r²SCAN+U+rVV10", "program": "dft", "energy_above_hull_meV_per_atom": 56, "magnetic_order": "ferromagnetic", "kind_of_order_is_decided_in_this_method": false}, "notes_on_the_results": {"notes": ["The plasma frequency is 0.97 eV along b, 0.11 along a and 0.01 along c, with a root mean square of 0.56.", "The resistivity times λ is 60.7 × 10⁻¹⁶ Ω m² along b, 3900 along a and over 100000 along c, with a harmonic mean of 179. A product of over 999 isn't given as a value, since it is only rough, and the k-mesh's noise can make it far too low.", "The mean plasma frequency is 0.56 eV for the majority spin and 0.04 eV for the minority spin, which add in squares. In these sums the two spins have 0.13 and 0.00 states per eV and atom. With one relaxation time, the current's spin polarisation is 99%, in favour of the majority spin.", "A plasma frequency under 0.2 eV may be mostly the k-mesh's noise.", "The remaining notes are on the crystal's structure and ground state.", "The crystal's relaxation moved far from the starting structure.", "The crystal's strongest bonds, judged by their lengths, formed layers before its relaxation, and now form a three-dimensional network.", "The magnetic order is undecided, since the lowest states are too close to rank with confidence.", "The ground state's Fermi level lies about 0.9 eV above a gap of about 1.3 eV, with 2 electrons between them for every 29 atoms.", "The crystal comes out as a metal with its U, which suits insulators: a U favours moments, and an order of charges or orbitals that would open a gap can be missed."]}, "run_times": {"this_property": ["r²SCAN+U+rVV10 single point with band energies, 5 runs (29 atoms, 320 k-points, spin-polarised): from 2.1 min (bands at 72 k-points) to 5.4 min (bands at 430 k-points) on 16 vCPUs (AMD EPYC), summing to 19 min.", "BoltzTraP2, band interpolation and Boltzmann transport, 3 runs (29 atoms, 5 bands): from 2 s (72 irreducible k-points) to 2 s (430 irreducible k-points) on 4 vCPUs (AMD EPYC), summing to 6 s.", "Together these used 4.9 vCPU-hours."]}}